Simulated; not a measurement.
{"formula": "Ba2P7I", "space_group": "P2_1/m", "property": "lattice thermal conductivity", "of": {"temperature_K": 300}, "method": {"name": "the phonons' Boltzmann equation with three-phonon, four-phonon and isotope scattering, and wave-like tunnelling between branches, on forces from r²SCAN+rVV10", "program": "The DFT code, phono3py 4.13 and FourPhonon 1.3, with our own scripts for the force constants", "known_error": "In our test of r²SCAN near 300 K on 44 crystals that are bonded in three dimensions, it lay typically 13% above single crystals' measured values and 50% above polycrystals', and one in ten was off by a factor of 2."}, "notes": ["The crystal is taken as perfectly ordered, and any mixing of its elements on one kind of site, as in a solid solution, would usually lower the conductivity, and greatly if their masses differ widely.", "The conductivity is a mean over directions, for the perfect lattice as it is at 0 K, whether or not that survives to this temperature.", "The force constants were fitted to the forces in 70 randomly displaced supercells, with Born charges found by perturbation theory with r²SCAN.", "The strongest bonds set the cubic forces' share, which says little of a loosely held atom.", "The carriers' medians are weighted by the heat that each mode carries, and that of the free path needn't be the product of the other two. These medians follow whichever modes still carry the heat, so more scattering can raise them.", "Branches are counted from the lowest at each wavevector.", "The phonons' mesh has 315 wavevectors, and a listed mode's share of the heat is that of all its equivalent wavevectors together. The modes nearest Γ also stand for the longer waves that the mesh misses, so their shares, and those of the lowest frequencies, depend on the mesh.", "Tunnelling between branches is in the conductivity, and is left out of the shares of the heat and of the medians.", "An element's sites are numbered in the order in which the structure lists them.", "Wavevectors q are in the reciprocal axes of the conventional cell.", "The values leave out spin–orbit coupling.", "The remaining notes are on the crystal's structure and ground state.", "The gap in r²SCAN+rVV10 is typically 20 to 30% too narrow, by our tests."], "values": {"conductivity_W_per_m_K": 1.4, "conductivity_by_axis_W_per_m_K": {"a": 1.4, "b": 1.4, "c": 1.4}, "principal_conductivities_W_per_m_K": [1.3, 1.4, 1.4], "isotopically_pure_conductivity_W_per_m_K": 1.4, "conductivity_in_100_nm_grains_W_per_m_K": 1.1, "conductivity_by_axis_within_one_100_nm_grain_W_per_m_K": {"a": 1.1, "b": 1.1, "c": 1.0}, "frequency_below_which_heat_is_carried_in_100_nm_grains_cm-1": {"50%": 43, "90%": 89}, "percent_of_heat_by_the_lowest_three_branches_in_100_nm_grains": 59, "lattice_thermal_diffusivity_mm2_per_s": 1.0, "isochoric_heat_capacity_MJ_per_m3_K": 1.38, "heat_carriers": {"median_free_path_nm": 19, "median_speed_km_per_s": 1.8, "median_lifetime_ps": 10, "percent_of_heat_capacity_that_carries_half_the_heat": 1.2}, "frequency_below_which_heat_is_carried_cm-1": {"50%": 39, "90%": 83}, "percent_of_heat_by_frequency_cm-1": {"0 to 20": 14, "20 to 30": 18, "30 to 40": 22, "40 to 50": 16, "50 to 60": 12, "60 to 70": 5, "70 to 80": 4, "80 to 90": 4, "90 to 100": 3, "over 100": 4}, "percent_of_heat_by_branch": {"1": 21, "2": 21, "3": 23, "4": 6, "5": 6, "6": 2, "7 to 60": 21}, "modes_that_carry_the_most_heat": [{"branch": 3, "at": "q = (0, 0, 1/5)", "equivalent_wavevectors": 2, "frequency_cm-1": 22, "speed_km_per_s": 3.8, "lifetime_ps": 36, "percent_of_heat": 3.2}, {"branch": 3, "at": "q = (1/9, 0, 0)", "equivalent_wavevectors": 2, "frequency_cm-1": 23, "speed_km_per_s": 3.8, "lifetime_ps": 24, "percent_of_heat": 2.3}, {"branch": 3, "at": "q = (0, 1/7, 1/5)", "equivalent_wavevectors": 4, "frequency_cm-1": 32, "speed_km_per_s": 3.3, "lifetime_ps": 15, "percent_of_heat": 2.1}, {"branch": 3, "at": "q = (1/9, 1/7, 0)", "equivalent_wavevectors": 4, "frequency_cm-1": 32, "speed_km_per_s": 3.4, "lifetime_ps": 14, "percent_of_heat": 2.0}, {"branch": 3, "at": "q = (1/9, 0, −1/5)", "equivalent_wavevectors": 2, "frequency_cm-1": 32, "speed_km_per_s": 4.0, "lifetime_ps": 19, "percent_of_heat": 1.8}, {"branch": 3, "at": "q = (1/9, 1/7, −1/5)", "equivalent_wavevectors": 4, "frequency_cm-1": 39, "speed_km_per_s": 3.1, "lifetime_ps": 14, "percent_of_heat": 1.6}, {"branch": 1, "at": "q = (0, 0, 1/5)", "equivalent_wavevectors": 2, "frequency_cm-1": 11, "speed_km_per_s": 2.0, "lifetime_ps": 59, "percent_of_heat": 1.4}, {"branch": 2, "at": "q = (0, 1/7, 0)", "equivalent_wavevectors": 2, "frequency_cm-1": 15, "speed_km_per_s": 2.1, "lifetime_ps": 36, "percent_of_heat": 1.3}], "heat_capacity_weighted_anharmonic_linewidth_percent_of_frequency": 1.5, "cubic_forces_at_classical_thermal_displacements_percent_of_harmonic": 17, "four_phonon_percent_of_heat_carrying_phonons_scattering": 10, "tunnelling_percent_of_conductivity": 6}, "structure": {"cell": {"a": 6.385, "b": 6.923, "c": 12.073, "beta": 95.99}, "sites": [["Ba", "2e", 0.0744, 0.25, 0.361], ["Ba", "2e", 0.302, 0.25, 0.9507], ["P", "2e", 0.4984, 0.25, 0.5519], ["P", "2e", 0.8344, 0.25, 0.5937], ["P", "2e", 0.8361, 0.25, 0.775], ["P", "4f", 0.3682, 0.5054, 0.1995], ["P", "4f", 0.3648, 0.0809, 0.6855], ["I", "2e", 0.8438, 0.25, 0.0864]], "relaxed_in": "r²SCAN+rVV10", "starting_structure": "a calculated one from the Materials Project"}, "ground_state": {"method": "r²SCAN+rVV10", "program": "dft", "energy_above_hull_meV_per_atom": 0, "magnetic_order": "none"}, "notes_on_the_results": {"notes": ["The direction of the lowest principal value lies 38° from the normal to a and b.", "The conductivity would be 14% higher without four-phonon scattering, and 1% lower in the relaxation-time approximation.", "Our own correction for the longest sound waves, which phono3py's mesh samples poorly, gives 12% of the conductivity.", "The grains' walls are taken to scatter every phonon. The conductivity in grains includes 0.09 W/(m K) of tunnelling, which was calculated again with the walls' scattering added to the modes' widths. The values by axis within one grain include tunnelling.", "Tunnelling isn't calculated again for the mean values without four-phonon scattering and with one isotope of each element, but is held at 0.08 W/(m K).", "By the fitted force constants, the lowest optical mode at Γ is 45 cm⁻¹, moving the atoms mostly along b, with 57% of its kinetic energy on Ba (51% on Ba1), 30% on P and 12% on I; and the lowest mode of the waves that double the cell, at q = (0, 0, 1/2), is 24 cm⁻¹, moving the atoms mostly along b, with 48% of its kinetic energy on Ba (33% on Ba2 and 15% on Ba1), 31% on I and 21% on P. Under 40 cm⁻¹ the fit can be off by tens of cm⁻¹, and can hide a weak instability. A mode can be low because its atoms are heavy, so these shares needn't show which atom is held most loosely.", "A separate calculation of its harmonic spectrum, by frozen waves, found no imaginary mode at its own wavevectors."]}, "run_times": {"this_property": ["Drawing of randomly displaced supercells: 1 s on 4 vCPUs (AMD EPYC).", "r²SCAN+rVV10 single point, 74 runs: from 13 s (60 atoms, 6 k-points) to 44 s (100 atoms, 2×2×2 k-mesh) on 16 vCPUs (AMD EPYC), summing to 27 min.", "r²SCAN DFPT permittivity and Born charges with their ground state (20 atoms, 36 k-points, further k-points of its own for the field's response): 64 s on 16 vCPUs (AMD EPYC).", "phono3py and FourPhonon, phonon Boltzmann transport with three-phonon scattering and randomly sampled four-phonon processes, after a fit of force constants to given forces (20 atoms, 315 three-phonon q-points): 5.4 min on 16 vCPUs (AMD EPYC).", "Together these used 9.0 vCPU-hours."]}}